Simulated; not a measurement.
{"subject": "A step of wet etching: the Si–Cl bond of SiCl₃–Cl, attacked in water by H₃O⁺ (hydrolysis), with 3 further water molecules", "context": "The molecule can be a dissolved product of etching. The etchant is met in acid baths. Clusters and etchants are crossed systematically, so this needn't be a workable etch, and one step's rate isn't a film's etch rate.", "cluster_smiles": "Cl[Si:1](Cl)(Cl)[Cl:2]", "etchant_smiles": "[OH3+:3]", "numbered_atoms": "1 is the centre, 2 leaves it, and 3 or an atom like it attacks. Protons on N, O, S and halogens are free to move, so the names are of the starting forms.", "total_charge": 1, "method": {"search": "A learned potential (OrbMol-v2), with a correction for the solvent that we fitted to DFT, searched at random for the complexes, intermediates and saddles, with protons passing directly or by way of the other molecules. It kept only paths on which the named etchant breaks the named bond, though a water may bind the centre too, and which leave the cluster's other bonds whole. So an attack by another of the molecules, on another bond or on a capping group may be faster. Most of that search ran on a quicker network that we taught to copy the potential, which then refined the lowest. All structures are closed shells, so no path by way of radicals, or of the solid's own electrons and holes, was searched.", "structures_and_vibrations": "B3LYP-D4 in PySCF, in a C-PCM continuum of water with SMD's radii (but at least 2 Å for metals), then converged the lowest candidates, followed each saddle downhill to both its ends by relaxations in short steps, and gave the vibrations, by differences of its forces. Its basis is def2-SVP on H to F, and def2-TZVP on heavier atoms without the main groups' f functions, with diffuse functions on N, chalcogens and halogens. Every structure, vibration and energy here is from DFT or beyond. ", "energies": "Final energies are single points by PySCF, in the def2-TZVPD basis with density fitting, in SMD's continuum of water at 25 °C, with SMD18's radii for Br and I and at least 2 Å for each metal. Elements past Kr have def2's scalar-relativistic core potentials, and there is no other relativity, no spin–orbit coupling and no counterpoise correction. The second continuum is C-PCM, with 1.2 times the van der Waals radii (1.32 Å for H, and at least 2.4 Å for metals) and no surface tensions. The values in a vacuum are on the same structures. There most ions with two or more negative charges don't bind their last electrons, which only the basis holds in. CCSD(T) is a composite estimate of its basis limit in a vacuum, with ωB97M-V's solvation energy added: Hartree–Fock in quadruple zeta, MP2's correlation extrapolated from triple and quadruple zeta (both by PySCF), and Psi4's DLPNO-CCSD(T) less its local MP2 in triple zeta, with its normal cut-offs, but for a tight one on pairs and looser ones on triples. The bases are jun-cc-pV(n+d)Z for H, B to F and Al to Cl, cc-pwCVnZ for the d block, and aug-cc-pwCVnZ less its highest diffuse shell for the heavier p block, with core potentials from Cu on. The d block's outer cores and the heavier p block's d shells are correlated, and other cores are frozen. On 14 small reactions of ours, the local approximation was 0.014 eV (0.6% of their mean size) from canonical CCSD(T) on average, and at most 0.04 eV (3%), and bound every complex a little too weakly.", "charges_and_bond_orders": "Charges, Wiberg's bond orders (both in intrinsic atomic orbitals) and frontier levels are ωB97M-V's in SMD. Atoms are numbered by their lines in that point's own structure, and angles are in degrees.", "free_energies": "A free energy adds to each method's energy the zero-point and thermal terms of a rigid rotor and harmonic oscillator, with Grimme's free-rotor entropy for soft modes, at 1 mol/L. Each state is the lowest arrangement that was found for it, with no symmetry number or entropy of conformers, so values are for one bond. Changes of conformer and of hydrogen bonds, the moves of protons away from an intermediate's centre or within the reactants' and products' complexes, and a metal's uptake of water are all taken to be fast.", "barriers_and_rates": "The barrier is the largest rise in free energy along the path, from the separate reactants, their complex, or any intermediate that is reached before that rise's top. B3LYP-D4, with estimated thermal terms, judges which minima off the path are so reached. But where such a minimum seemed deep enough to raise the barrier, and its way in lay within about 30 kJ/mol of that top, ωB97M-V at 25 °C settles it for all methods. Every method's barrier is along the path that is lowest by ωB97M-V, which needn't be its own lowest. Rates are Eyring's, with no tunnelling or recrossing. The continuum is that of pure water at 25 °C at every temperature, which is a rough stand-in for a hot or concentrated bath, and its own entropy is counted in the energy. Bringing molecules together costs a gas's entropy here, so a barrier from the separate reactants probably grows too fast with temperature, by roughly 15 kJ/mol in 100 K, and these rates give no reliable activation energy."}, "known_errors": "These calculations missed their check against measurements, in every method. On 31 measured rates of molecules in water, ωB97M-V's barriers are 13 kJ/mol (17%) off on average, which is over a hundredfold in rate. It orders 49 of 53 clearly different pairs of molecules' rates rightly, but its differences are about as far off as the measured ones are large. Against 19 etch rates of Si, Ge and their compounds, each taken as one site's barrier, it's 27 kJ/mol (30%) off, and orders only 16 of 21 clear pairs rightly, so it doesn't predict selectivities. Its 22 activation energies are 30 kJ/mol (51%) too low on average. No molecule tested an oxidation, fluoride's attack on Si, or any bond of Si or Ge but Si–O, and nothing tested HfO₂, ZrO₂, a low-k film or any III–V compound but AlN. H₃O⁺ has to stay beside the bond, and one of its own few waters attacks, so its barrier is probably higher than in a bath. Water's own path also runs in such a bath, so a barrier above water's doesn't mean that this etchant slows the step. In our own tests, three new searches in place of the one, with an earlier and less thorough way of following them up, moved 102 barriers by 4 kJ/mol (6%) on average, 13 of them by over 10, and by at most 26. Converging and vibrating the structures again in a triple-zeta basis on every atom moved 21 smaller cases' barriers by 1.2 kJ/mol (1.4%) on average, and by at most 4. The forces leave out the grid's response. Adding it, on a finer grid, moved 34 structures' free energies by 0.3 kJ/mol on average (0.4% of a typical barrier), and by at most 3.", "separate_reactants": {"about": "The zero of every level is the cluster alone at 1 mol/L, and the etchant together with its waters at 1 mol/L, each in the continuum.", "cluster": {"centre": "Si2", "centre's_charge": 1.2, "centre's_neighbours": [{"atoms": "Si2–Cl5", "group": "Cl, which leaves", "length_ang": 2.038, "bond_order": 0.9, "charge": -0.3, "hydrogen_bonds_accepted": 0}, {"atoms": "Si2–Cl1", "group": "Cl", "length_ang": 2.038, "bond_order": 0.9, "charge": -0.3, "hydrogen_bonds_accepted": 0, "angle_from_the_leaving_atom": 109}, {"atoms": "Si2–Cl3", "group": "Cl", "length_ang": 2.038, "bond_order": 0.9, "charge": -0.3, "hydrogen_bonds_accepted": 0, "angle_from_the_leaving_atom": 109}, {"atoms": "Si2–Cl4", "group": "Cl", "length_ang": 2.038, "bond_order": 0.9, "charge": -0.3, "hydrogen_bonds_accepted": 0, "angle_from_the_leaving_atom": 109}], "highest_filled_eV": -11.796, "lowest_empty_eV": 0.364}, "etchant_with_its_waters": {"molecules": "H₃O⁺ + 3 H₂O", "highest_filled_eV": -12.24, "imaginary_modes_counted_as_real_per_cm": ["30i"]}}, "mechanism": "associative: the centre takes a new group, and the bond breaks afterwards", "lowest_path_found": [{"point": "the reactants' complex", "molecules": "SiCl₄ + H₃O⁺ + 3 H₂O", "energy_without_thermal_terms_by_ωB97M-V_kJ_per_mol": -11.8, "centre": "Si2", "centre's_charge": 1.19, "centre's_neighbours": [{"atoms": "Si2–Cl5", "group": "Cl, which leaves", "length_ang": 2.04, "bond_order": 0.9, "charge": -0.3, "hydrogen_bonds_accepted": 0}, {"atoms": "Si2–Cl1", "group": "Cl", "length_ang": 2.036, "bond_order": 0.9, "charge": -0.3, "hydrogen_bonds_accepted": 0, "angle_from_the_leaving_atom": 109}, {"atoms": "Si2–Cl3", "group": "Cl", "length_ang": 2.037, "bond_order": 0.9, "charge": -0.3, "hydrogen_bonds_accepted": 0, "angle_from_the_leaving_atom": 109}, {"atoms": "Si2–Cl4", "group": "Cl", "length_ang": 2.037, "bond_order": 0.9, "charge": -0.3, "hydrogen_bonds_accepted": 0, "angle_from_the_leaving_atom": 109}]}, {"point": "saddle 1", "what": "Between the two ends of its descents, Si2–O7 forms.", "unstable_mode_per_cm": "136i", "that_mode_mostly_changes": ["Si2–O7"], "free_energy_at_25_C_kJ_per_mol": {"ωB97M-V": 80.2, "PBE0-D3(BJ)": 82.6, "r²SCAN-D4": 80.3, "LC-ωPBE-D3(BJ)": 84.3, "CCSD(T)": 87.9, "ωB97M-V in C-PCM": 89.7}, "energy_without_thermal_terms_by_ωB97M-V_kJ_per_mol": 8.6, "centre": "Si2", "centre's_charge": 1.19, "centre's_neighbours": [{"atoms": "Si2–Cl5", "group": "Cl, which leaves", "length_ang": 2.068, "bond_order": 0.86, "charge": -0.32, "hydrogen_bonds_accepted": 0}, {"atoms": "Si2–Cl1", "group": "Cl", "length_ang": 2.124, "bond_order": 0.77, "charge": -0.39, "hydrogen_bonds_accepted": 0, "angle_from_the_leaving_atom": 98}, {"atoms": "Si2–Cl3", "group": "Cl", "length_ang": 2.066, "bond_order": 0.86, "charge": -0.32, "hydrogen_bonds_accepted": 0, "angle_from_the_leaving_atom": 118}, {"atoms": "Si2–Cl4", "group": "Cl", "length_ang": 2.066, "bond_order": 0.86, "charge": -0.32, "hydrogen_bonds_accepted": 0, "angle_from_the_leaving_atom": 118}, {"atoms": "Si2–O7", "group": "OH₂", "length_ang": 2.239, "bond_order": 0.23, "charge": -0.7, "hydrogen_bonds_accepted": 1, "angle_from_the_leaving_atom": 84}]}, {"point": "intermediate 1", "what": "an adduct", "molecules": "SiH₂OCl₄ + H₃O⁺ + 2 H₂O", "free_energy_at_25_C_kJ_per_mol": {"ωB97M-V": 65.5, "PBE0-D3(BJ)": 67.3, "r²SCAN-D4": 65.9, "LC-ωPBE-D3(BJ)": 69.0, "CCSD(T)": 72.0, "ωB97M-V in C-PCM": 85.3}, "energy_without_thermal_terms_by_ωB97M-V_kJ_per_mol": -7.0, "centre": "Si2", "centre's_charge": 1.23, "centre's_neighbours": [{"atoms": "Si2–Cl5", "group": "Cl, which leaves", "length_ang": 2.1, "bond_order": 0.81, "charge": -0.36, "hydrogen_bonds_accepted": 0}, {"atoms": "Si2–Cl1", "group": "Cl", "length_ang": 2.097, "bond_order": 0.82, "charge": -0.36, "hydrogen_bonds_accepted": 0, "angle_from_the_leaving_atom": 118}, {"atoms": "Si2–Cl3", "group": "Cl", "length_ang": 2.098, "bond_order": 0.82, "charge": -0.36, "hydrogen_bonds_accepted": 0, "angle_from_the_leaving_atom": 118}, {"atoms": "Si2–Cl4", "group": "Cl", "length_ang": 2.192, "bond_order": 0.69, "charge": -0.45, "hydrogen_bonds_accepted": 0, "angle_from_the_leaving_atom": 93}, {"atoms": "Si2–O8", "group": "OH₂", "length_ang": 1.878, "bond_order": 0.42, "charge": -0.7, "hydrogen_bonds_accepted": 0, "angle_from_the_leaving_atom": 89}]}, {"point": "saddle 2", "what": "Between the two ends of its descents, Si2–Cl5 breaks, H12 moves from O6 to O9 and H16 moves from O8 to O7.", "unstable_mode_per_cm": "377i", "that_mode_mostly_changes": ["O7–H16", "O8–H16"], "free_energy_at_25_C_kJ_per_mol": {"ωB97M-V": 78.9, "PBE0-D3(BJ)": 76.1, "r²SCAN-D4": 72.0, "LC-ωPBE-D3(BJ)": 79.5, "CCSD(T)": 90.3, "ωB97M-V in C-PCM": 102.1}, "energy_without_thermal_terms_by_ωB97M-V_kJ_per_mol": 19.3, "centre": "Si2", "centre's_charge": 1.28, "centre's_neighbours": [{"atoms": "Si2–Cl5", "group": "Cl, which leaves", "length_ang": 2.306, "bond_order": 0.56, "charge": -0.49, "hydrogen_bonds_accepted": 1}, {"atoms": "Si2–Cl1", "group": "Cl", "length_ang": 2.189, "bond_order": 0.68, "charge": -0.46, "hydrogen_bonds_accepted": 0, "angle_from_the_leaving_atom": 173}, {"atoms": "Si2–Cl3", "group": "Cl", "length_ang": 2.088, "bond_order": 0.84, "charge": -0.34, "hydrogen_bonds_accepted": 0, "angle_from_the_leaving_atom": 90}, {"atoms": "Si2–Cl4", "group": "Cl", "length_ang": 2.084, "bond_order": 0.85, "charge": -0.34, "hydrogen_bonds_accepted": 0, "angle_from_the_leaving_atom": 90}, {"atoms": "Si2–O8", "group": "OH₂", "length_ang": 1.719, "bond_order": 0.59, "charge": -0.74, "hydrogen_bonds_accepted": 0, "angle_from_the_leaving_atom": 85}], "other_changing_bonds": [{"atoms": "O6–H12", "length_ang": 1.1, "bond_order": 0.53}, {"atoms": "O7–H16", "length_ang": 1.226, "bond_order": 0.4}, {"atoms": "O8–H16", "length_ang": 1.189, "bond_order": 0.42}, {"atoms": "O9–H12", "length_ang": 1.356, "bond_order": 0.3}]}, {"point": "the products' complex", "molecules": "SiHOCl₃ + Cl⁻ + 2 H₃O⁺ + H₂O", "energy_without_thermal_terms_by_ωB97M-V_kJ_per_mol": -37.8, "centre": "Si2", "centre's_charge": 1.4, "centre's_neighbours": [{"atoms": "Si2–Cl5", "group": "Cl, which leaves", "length_ang": 3.932, "bond_order": 0, "charge": -0.68, "hydrogen_bonds_accepted": 2}, {"atoms": "Si2–Cl1", "group": "Cl", "length_ang": 2.046, "bond_order": 0.88, "charge": -0.32, "hydrogen_bonds_accepted": 0}, {"atoms": "Si2–Cl3", "group": "Cl", "length_ang": 2.042, "bond_order": 0.9, "charge": -0.31, "hydrogen_bonds_accepted": 0}, {"atoms": "Si2–Cl4", "group": "Cl", "length_ang": 2.039, "bond_order": 0.9, "charge": -0.31, "hydrogen_bonds_accepted": 0}, {"atoms": "Si2–O8", "group": "OH", "length_ang": 1.62, "bond_order": 0.75, "charge": -0.87, "hydrogen_bonds_accepted": 1}], "imaginary_modes_counted_as_real_per_cm": ["11i"]}], "barrier": {"that_range_as_percent_of_ωB97M-V's_barrier": 27, "by_ωB97M-V_it_runs": "from the separate reactants to saddle 1", "its_parts_by_ωB97M-V_kJ_per_mol": {"energy_in_a_vacuum": 91.0, "the_continuum": -82.4, "zero_point_energy": 13.0, "thermal_enthalpy": -4.3, "minus_T_times_entropy": 62.9}, "the_same_rise_by_the_structures'_B3LYP-D4_kJ_per_mol": 88.0}, "rates": [{"celsius": 25, "barrier_by_ωB97M-V_kJ_per_mol": 80.2, "log10_of_the_rate_per_second_with_1_mol_per_L_of_etchant": {"ωB97M-V": -1.3, "PBE0-D3(BJ)": -1.7, "r²SCAN-D4": -1.3, "LC-ωPBE-D3(BJ)": -2.0, "CCSD(T)": -3.0, "ωB97M-V in C-PCM": -5.1}, "log10_of_the_dilute_rate_constant_from_the_separate_reactants_by_ωB97M-V_L_per_mol_s": -1.3}, {"celsius": 80, "barrier_by_ωB97M-V_kJ_per_mol": 91.8, "log10_of_the_rate_per_second_with_1_mol_per_L_of_etchant": {"ωB97M-V": -0.7, "PBE0-D3(BJ)": -1.1, "r²SCAN-D4": -0.7, "LC-ωPBE-D3(BJ)": -1.3, "CCSD(T)": -2.2, "ωB97M-V in C-PCM": -3.9}}, {"celsius": 160, "barrier_by_ωB97M-V_kJ_per_mol": 108.5, "log10_of_the_rate_per_second_with_1_mol_per_L_of_etchant": {"ωB97M-V": -0.1, "PBE0-D3(BJ)": -0.4, "r²SCAN-D4": -0.1, "LC-ωPBE-D3(BJ)": -0.6, "CCSD(T)": -1.3, "ωB97M-V in C-PCM": -2.7}}], "another_path": {"mechanism": "associative: the centre takes a new group, and the bond breaks afterwards", "points": ["the reactants' complex", {"point": "saddle 3", "what": "Between the two ends of its descents, Si2–O6 forms, H10 moves from O6 to O8 and H11 moves from O6 to O9.", "unstable_mode_per_cm": "125i", "that_mode_mostly_changes": ["Si2–O6"], "free_energy_at_25_C_kJ_per_mol": {"ωB97M-V": 87.7, "PBE0-D3(BJ)": 89.5, "r²SCAN-D4": 87.3, "LC-ωPBE-D3(BJ)": 91.4, "CCSD(T)": 95.5, "ωB97M-V in C-PCM": 100.4}, "energy_without_thermal_terms_by_ωB97M-V_kJ_per_mol": 15.8, "centre": "Si2", "centre's_charge": 1.19, "centre's_neighbours": [{"atoms": "Si2–Cl5", "group": "Cl, which leaves", "length_ang": 2.072, "bond_order": 0.85, "charge": -0.32, "hydrogen_bonds_accepted": 0}, {"atoms": "Si2–Cl1", "group": "Cl", "length_ang": 2.134, "bond_order": 0.76, "charge": -0.4, "hydrogen_bonds_accepted": 0, "angle_from_the_leaving_atom": 97}, {"atoms": "Si2–Cl3", "group": "Cl", "length_ang": 2.069, "bond_order": 0.85, "charge": -0.32, "hydrogen_bonds_accepted": 0, "angle_from_the_leaving_atom": 119}, {"atoms": "Si2–Cl4", "group": "Cl", "length_ang": 2.071, "bond_order": 0.86, "charge": -0.32, "hydrogen_bonds_accepted": 0, "angle_from_the_leaving_atom": 118}, {"atoms": "Si2–O6", "group": "OH₂", "length_ang": 2.176, "bond_order": 0.26, "charge": -0.69, "hydrogen_bonds_accepted": 1, "angle_from_the_leaving_atom": 82}], "other_changing_bonds": [{"atoms": "O6–H10", "length_ang": 1.645, "bond_order": 0.14}, {"atoms": "O6–H11", "length_ang": 1.031, "bond_order": 0.65}, {"atoms": "O9–H11", "length_ang": 1.535, "bond_order": 0.19}]}, {"point": "intermediate 2", "what": "an adduct", "molecules": "SiHOCl₄⁻ + 2 H₃O⁺ + H₂O", "free_energy_at_25_C_kJ_per_mol": {"ωB97M-V": 71.0, "PBE0-D3(BJ)": 70.6, "r²SCAN-D4": 67.8, "LC-ωPBE-D3(BJ)": 75.9, "CCSD(T)": 79.4, "ωB97M-V in C-PCM": 93.5}, "energy_without_thermal_terms_by_ωB97M-V_kJ_per_mol": -2.6, "centre": "Si2", "centre's_charge": 1.3, "centre's_neighbours": [{"atoms": "Si2–Cl5", "group": "Cl, which leaves", "length_ang": 2.324, "bond_order": 0.53, "charge": -0.48, "hydrogen_bonds_accepted": 1}, {"atoms": "Si2–Cl1", "group": "Cl", "length_ang": 2.092, "bond_order": 0.83, "charge": -0.35, "hydrogen_bonds_accepted": 0, "angle_from_the_leaving_atom": 89}, {"atoms": "Si2–Cl3", "group": "Cl", "length_ang": 2.227, "bond_order": 0.64, "charge": -0.49, "hydrogen_bonds_accepted": 0, "angle_from_the_leaving_atom": 176}, {"atoms": "Si2–Cl4", "group": "Cl", "length_ang": 2.093, "bond_order": 0.82, "charge": -0.35, "hydrogen_bonds_accepted": 0, "angle_from_the_leaving_atom": 90}, {"atoms": "Si2–O6", "group": "OH", "length_ang": 1.671, "bond_order": 0.68, "charge": -0.83, "hydrogen_bonds_accepted": 1, "angle_from_the_leaving_atom": 86}]}, {"point": "saddle 4", "what": "Between the two ends of its descents, Si2–Cl5 breaks.", "unstable_mode_per_cm": "127i", "that_mode_mostly_changes": ["Si2–Cl5"], "free_energy_at_25_C_kJ_per_mol": {"ωB97M-V": 77.1, "PBE0-D3(BJ)": 78.5, "r²SCAN-D4": 73.4, "LC-ωPBE-D3(BJ)": 84.5, "CCSD(T)": 86.3, "ωB97M-V in C-PCM": 96.4}, "energy_without_thermal_terms_by_ωB97M-V_kJ_per_mol": 4.8, "centre": "Si2", "centre's_charge": 1.34, "centre's_neighbours": [{"atoms": "Si2–Cl5", "group": "Cl, which leaves", "length_ang": 2.703, "bond_order": 0.28, "charge": -0.61, "hydrogen_bonds_accepted": 1}, {"atoms": "Si2–Cl1", "group": "Cl", "length_ang": 2.06, "bond_order": 0.88, "charge": -0.32, "hydrogen_bonds_accepted": 0, "angle_from_the_leaving_atom": 83}, {"atoms": "Si2–Cl3", "group": "Cl", "length_ang": 2.137, "bond_order": 0.75, "charge": -0.42, "hydrogen_bonds_accepted": 0, "angle_from_the_leaving_atom": 176}, {"atoms": "Si2–Cl4", "group": "Cl", "length_ang": 2.062, "bond_order": 0.87, "charge": -0.32, "hydrogen_bonds_accepted": 0, "angle_from_the_leaving_atom": 84}, {"atoms": "Si2–O6", "group": "OH", "length_ang": 1.653, "bond_order": 0.7, "charge": -0.83, "hydrogen_bonds_accepted": 1, "angle_from_the_leaving_atom": 79}]}, "the products' complex"], "barrier_at_25_C_kJ_per_mol": {"ωB97M-V": 87.7, "PBE0-D3(BJ)": 89.5, "r²SCAN-D4": 87.3, "LC-ωPBE-D3(BJ)": 91.4, "CCSD(T)": 95.5, "ωB97M-V in C-PCM": 100.4}}, "net_reaction": {"about": "That bond's reaction with the neutral reagent, between separate molecules in the continuum with no explicit water, each at 1 mol/L but for water, which is pure. Against eight measured equilibria, ωB97M-V's net reactions are 28 kJ/mol (109%) too favourable for the four in which HF replaces a borate's OH, and 6 (47%) off on average for the rest.", "smiles": "Cl[Si](Cl)(Cl)Cl + O >> Cl + O[Si](Cl)(Cl)Cl", "free_energy_at_25_C_kJ_per_mol": {"ωB97M-V": -26.4, "PBE0-D3(BJ)": -20.6, "r²SCAN-D4": -27.1, "LC-ωPBE-D3(BJ)": -25.0, "CCSD(T)": -24.7, "ωB97M-V in C-PCM": -31.6}, "energy_without_thermal_terms_by_ωB97M-V_kJ_per_mol": -12.6}, "other_saddles_or_held_points": {"about": "These are the structures' own B3LYP-D4 energies, with no thermal terms, above the reactants' complex. None is on the paths above.", "list": [{"between": ["intermediate 2", "intermediate 1"], "is_a_saddle": true, "energy_kJ_per_mol": 43.1, "changing_bonds_ang": ["O–H 1.19", "O–H 1.34", "O–H 1.22", "O–H 1.11"]}]}, "starts_in_the_search": 11004, "series": ["Si–Cl, with OH or Cl on the centre, in which what changes is the number of Cl groups on the centre", "SiCl₃–Cl with each etchant"], "structures_ang": {"the separate cluster": ["Cl 1.775 -0.997 0.089", "Si 0.000 0.000 0.000", "Cl -0.268 0.742 -1.878", "Cl 0.015 1.534 1.341", "Cl -1.522 -1.279 0.448"], "the reactants' complex": ["Cl -1.654 1.085 1.087", "Si -0.323 2.492 1.715", "Cl 1.122 1.610 2.848", "Cl 0.522 3.404 0.103", "Cl -1.300 3.886 2.839", "O 1.762 0.026 -0.383", "O -1.364 -1.966 -0.985", "O 0.005 0.114 -2.169", "O 0.693 -1.878 0.849", "H 1.381 -0.765 0.198", "H 2.616 -0.252 -0.760", "H 1.072 0.138 -1.169", "H -1.400 -2.778 -1.515", "H -2.277 -1.821 -0.687", "H -0.512 0.936 -2.181", "H -0.605 -0.587 -1.830", "H 0.383 -1.654 1.740", "H -0.120 -1.991 0.297"], "saddle 1": ["Cl 1.090 4.465 -0.910", "Si 0.947 2.345 -0.876", "Cl -0.556 2.188 0.533", "Cl 0.488 2.061 -2.870", "Cl 2.879 1.939 -0.262", "O 0.835 -0.973 1.625", "O 0.727 0.118 -0.858", "O -1.913 -0.826 -1.012", "O -1.696 -1.488 1.372", "H 1.069 -0.348 2.333", "H 1.419 -1.740 1.748", "H -0.706 -1.339 1.562", "H 0.869 -0.297 0.036", "H 1.333 -0.344 -1.465", "H -1.000 -0.502 -1.187", "H -2.054 -1.571 -1.619", "H -1.843 -1.256 0.337", "H -1.889 -2.433 1.515"], "intermediate 1": ["Cl 0.345 1.173 3.230", "Si -1.266 0.376 2.149", "Cl -2.776 1.575 1.323", "Cl -2.427 -0.011 3.967", "Cl -1.202 -1.654 1.616", "O 1.130 -1.031 -2.057", "O -1.143 0.146 -1.812", "O -0.273 0.792 0.610", "O 2.132 -0.245 0.174", "H 0.210 -0.576 -2.052", "H 1.633 -0.710 -2.829", "H 1.618 -0.740 -1.202", "H -1.919 -0.439 -1.857", "H -1.322 0.879 -2.426", "H -0.697 0.604 -0.280", "H 0.665 0.439 0.550", "H 2.877 0.379 0.126", "H 2.416 -0.959 0.771"], "saddle 2": ["Cl -0.510 -1.494 -2.729", "Si 0.606 0.273 -2.076", "Cl 2.211 -0.861 -1.372", "Cl 0.741 1.071 -3.996", "Cl 1.570 2.177 -1.201", "O 0.235 -1.150 1.825", "O -2.049 -0.833 0.270", "O -0.738 0.671 -1.080", "O 1.358 1.034 1.841", "H -0.631 -1.091 1.347", "H 0.043 -1.406 2.746", "H 0.735 -0.170 1.819", "H -2.807 -0.372 0.677", "H -2.404 -1.620 -0.186", "H -0.675 1.512 -0.587", "H -1.433 -0.085 -0.480", "H 2.240 0.951 2.241", "H 1.507 1.393 0.940"], "the products' complex": ["Cl -0.523 0.649 2.483", "Si 1.119 -0.544 2.228", "Cl 2.669 0.251 3.294", "Cl 0.696 -2.417 2.914", "Cl 2.233 1.800 -0.727", "O -0.630 2.213 -1.150", "O -1.855 -0.072 -1.214", "O 1.501 -0.683 0.660", "O 0.023 -1.824 -1.150", "H -1.118 1.314 -1.158", "H 0.381 2.063 -0.979", "H -0.989 2.746 -0.414", "H -2.448 -0.171 -0.448", "H -2.428 -0.131 -2.000", "H 1.809 0.150 0.158", "H 0.640 -1.468 -0.427", "H -0.774 -1.176 -1.201", "H -0.307 -2.699 -0.868"], "saddle 3": ["Cl -3.673 0.910 -2.844", "Si -2.280 0.048 -1.476", "Cl -1.006 1.674 -1.357", "Cl -3.609 -0.262 0.082", "Cl -1.750 -1.574 -2.651", "O -0.817 -0.823 -0.121", "O 2.422 0.798 1.135", "O 1.763 -0.802 -0.696", "O -0.281 0.552 1.971", "H 0.762 -0.871 -0.582", "H -0.674 -0.300 0.756", "H -1.038 -1.734 0.143", "H 2.677 1.687 0.835", "H 3.156 0.486 1.692", "H 2.100 -0.121 0.025", "H 1.945 -0.441 -1.584", "H 0.683 0.694 1.859", "H -0.381 0.079 2.812"], "intermediate 2": ["Cl -4.218 -0.550 0.017", "Si -2.382 -0.124 0.924", "Cl -2.890 -1.303 2.744", "Cl -2.258 1.666 2.003", "Cl -1.739 1.004 -1.003", "O -1.028 -1.069 0.668", "O 0.983 2.136 -0.200", "O 0.619 -1.475 -1.238", "O 2.545 0.209 -0.792", "H -0.889 -1.760 1.340", "H 1.662 1.382 -0.407", "H -0.069 -1.299 -0.492", "H 0.064 1.795 -0.424", "H 1.007 2.325 0.759", "H 1.424 -0.870 -1.082", "H 0.914 -2.403 -1.173", "H 3.107 0.400 -1.564", "H 3.150 -0.062 -0.078"], "saddle 4": ["Cl -4.045 -0.639 -0.160", "Si -2.440 -0.181 1.048", "Cl -3.012 -1.308 2.770", "Cl -2.457 1.692 1.911", "Cl -1.569 1.151 -1.137", "O -0.991 -0.930 0.780", "O 0.981 2.054 -0.043", "O 0.596 -1.467 -1.195", "O 2.548 0.196 -0.924", "H -0.751 -1.597 1.449", "H 1.664 1.356 -0.346", "H -0.070 -1.219 -0.465", "H 0.055 1.754 -0.397", "H 0.950 2.048 0.933", "H 1.414 -0.856 -1.107", "H 0.881 -2.388 -1.045", "H 2.995 0.434 -1.756", "H 3.249 -0.100 -0.317"]}, "run_times": ["search by a learned potential (OrbMol-v2) plus a model of solvation, 2 runs (13 to 18 atoms): 310 to 839 s each on 16 vCPUs (AMD EPYC).", "convergence of saddles, with the descents to their ends, by B3LYP-D4 in C-PCM water, in PySCF, 4 runs (18 atoms): 353 to 992 s each on 8 vCPUs (AMD EPYC).", "relaxation of the lowest candidates by B3LYP-D4 in C-PCM water, in PySCF, 5 runs (18 atoms): 24 to 393 s each on 8 vCPUs (AMD EPYC, Intel Xeon).", "vibrations by B3LYP-D4 in C-PCM water, in PySCF, 8 runs (18 atoms): 256 to 476 s each on 16 vCPUs (AMD EPYC, Intel Xeon).", "def2-TZVPD single points in PySCF, in four functionals in SMD water, and in ωB97M-V also in C-PCM and a vacuum, 14 runs (2 to 18 atoms): 9 to 537 s each on 4 vCPUs (AMD EPYC, Intel Xeon).", "search by a learned potential (OrbMol-v2) plus a model of solvation, 4 runs (2 to 6 atoms): 9 to 97 s each on 4 vCPUs (AMD EPYC).", "relaxation of the lowest candidates by B3LYP-D4 in C-PCM water, in PySCF, 5 runs (2 to 13 atoms): 16 to 107 s each on 4 vCPUs (AMD EPYC).", "vibrations by B3LYP-D4 in C-PCM water, in PySCF, 5 runs (2 to 13 atoms): 7 to 149 s each on 4 vCPUs (AMD EPYC, Intel Xeon)."]}